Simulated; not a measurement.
{"formula": "La3RhTe2", "space_group": "I4/mmm", "property": "plasma frequency and Fermi velocity", "method": {"name": "r²SCAN+rVV10", "program": "The DFT code and BoltzTraP2 26.3.1", "known_error": "In our tests on 28 metals, its plasma frequencies missed the measured ones by 13% in the median and were mostly too high, most of all in the magnets Fe and FeSn, at 1.7 and 2.6 times the measured."}, "notes": ["BoltzTraP2 interpolated the bands from 264 irreducible k-points. The sums over the Fermi surface are at 300 K, without spin–orbit coupling. The plasma frequency is Drude's, unscreened. All electrons are taken to have one mean free path λ, which isn't calculated. Correlations that make electrons heavier are left out."], "structure": {"cell": {"a": 4.524, "c": 18.672}, "sites": [["La", "2a", 0, 0, 0], ["La", "4e", 0, 0, 0.3579], ["Rh", "2b", 0, 0, 0.5], ["Te", "4e", 0, 0, 0.1747]], "relaxed_in": "r²SCAN+rVV10", "starting_structure": "a calculated one from the Alexandria database"}, "values": {"plasma_frequency_eV": 2.93, "rms_fermi_velocity_1e5_m_per_s": 3.91, "resistivity_times_mean_free_path_1e-16_ohm_m2": 25.9, "lowest_plasma_frequency_eV": 1.45, "highest_plasma_frequency_eV": 3.43, "resistivity_times_mean_free_path_along_best_axis_1e-16_ohm_m2": 20.4, "resistivity_times_mean_free_path_along_worst_axis_1e-16_ohm_m2": 56.3}, "ground_state": {"method": "r²SCAN+rVV10", "program": "dft", "energy_above_hull_meV_per_atom": 61, "magnetic_order": "none"}, "notes_on_the_results": {"notes": ["The plasma frequency is 3.43 eV in the ab plane and 1.45 along c, with a root mean square of 2.93. On their own k-mesh, these sums have 0.68 states per eV and atom at the Fermi level.", "The resistivity times λ is 20.4 × 10⁻¹⁶ Ω m² in the ab plane and 56.3 along c, with a harmonic mean of 25.9."]}, "run_times": {"this_property": ["r²SCAN+rVV10 single point with band energies, 2 runs (6 atoms, 243 k-points): 14 s (bands at 48 k-points) and 17 s (bands at 108 k-points) on 4 vCPUs (AMD EPYC).", "r²SCAN+rVV10 single point with band energies, 3 runs (6 atoms, 243 k-points): from 12 s (bands at 264 k-points) to 16 s (bands at 320 k-points) on 16 vCPUs (AMD EPYC), summing to 42 s.", "BoltzTraP2, band interpolation and Boltzmann transport, 3 runs (6 atoms, 3 bands): from 3 s (48 irreducible k-points) to 4 s (264 irreducible k-points) on 4 vCPUs (AMD EPYC), summing to 10 s.", "Together these used 14 vCPU-minutes."]}}